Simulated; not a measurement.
{"formula": "BaAgSF", "space_group": "P4/nmm", "property": "point defect", "of": {"defect": "F on S's site"}, "method": {"name": "HSE06 supercell at one k-point, with the atoms held where r²SCAN left them after a search in PBEsol, and corrected for its size", "program": "VASP 6.6.1, with our DFT code for the band gap and the permittivities, and pydefect 0.10.1 for the correction"}, "notes": ["Charges from +1 to −1 were calculated, in a supercell of 48 atoms whose images lie 9.5 Å apart. There, at one mean-value k-point, away from Γ, VASP relaxed eleven defect structures with PBEsol, and then, with r²SCAN, the best at each charge that the defect held. A relaxation stops, often at its first step in the second functional, once it is predicted to gain under 4 meV more in the first or 8 meV in the second, and that gain is counted. One that runs out of steps may have up to 50 meV left. The size correction (after Kumagai and Oba) uses a static permittivity of 12.3 to 17.7 by axis.", "Only the nearest neighbours are listed, so longer bonds may be left out.", "The remaining notes are on the crystal's structure and ground state.", "r²SCAN puts Cu's and Ag's filled d levels too high, so such a compound's gap is typically 0.6 to 1.1 eV too narrow, and can close."], "caution": "Some of these results are doubtful; see the notes after them.", "structure": {"origin_choice": 2, "cell": {"a": 4.245, "c": 9.37}, "sites": [["Ag", "2a", 0.75, 0.25, 0], ["Ba", "2c", 0.25, 0.25, 0.3339], ["S", "2c", 0.25, 0.25, 0.8239], ["F", "2b", 0.75, 0.25, 0.5]], "relaxed_in": "r²SCAN", "starting_structure": "a calculated one from the Materials Project"}, "values": {"host_band_gap_eV": 2.52, "stable_charges": [1, -1], "further_charges_may_be_stable": true, "transition_levels": [{"charges": "+1/-1", "above_valence_band_eV": 1.54, "below_conduction_band_eV": 0.99}]}, "ground_state": {"method": "r²SCAN", "program": "our DFT code", "energy_above_hull_meV_per_atom": 0, "magnetic_order": "none"}, "notes_on_the_results": {"notes": ["VASP then ran HSE06 on three of the defect's structures and on the perfect cell, with the atoms held. Those are the states that were stable in r²SCAN or might become so, and the hybrid hasn't tested any other charge. The valence-band top is the perfect cell's highest level, moved by r²SCAN's step from its k-point to the true top, and the gap of 2.5 eV is HSE06's by our DFT code.", "As the Fermi level rises through the gap, the defect's charge goes from +1 to −1. (+1/−1) lies 1.54 eV above the valence-band top and 0.99 eV below the conduction-band bottom. It takes more than one electron at once, but there the charge 0 lies 0.07 eV higher, so near that a negative U isn't shown.", "Counting from the valence-band top, the study from r²SCAN's energies, in the same gap, has (+1/−1) at 1.43 eV.", "At a charge of +1, it has 4 Ba at 2.83 to 3.14 Å and 4 F at 2.98 to 3.14 Å, where S had 4 Ag at 2.69 Å and 4 Ba at 3.35 Å (of which 4 Ag are now 3.48 to 3.69 Å away), and lies 0.9 Å off the site. At a charge of −1, it has 4 F at 2.74 to 2.77 Å and 5 Ba at 2.85 to 3.00 Å, where S had 4 Ag at 2.69 Å and 4 Ba at 3.35 Å (of which 4 Ag are now 3.65 to 3.69 Å away), and lies 1.5 Å off the site.", "HSE06 often makes so wide a gap too narrow, by a few tenths of an eV or, in the widest, by over 2 eV, so levels may lie further from one edge or both than is given, and one just inside the true gap may be missed."], "on_the_method": {"known_error": "This sort of defect wasn't checked systematically, but donors' levels deeper than 0.1 eV were 0.3 eV from measured ones on average, and anion vacancies' 0.5 eV."}}, "run_times": {"this_property": ["Our DFT code, r²SCAN single point (8 atoms, 64 k-points): 4 s on 4 vCPUs (Intel Xeon 6975P-C).", "Our DFT code, HSE06 single point (8 atoms, 64 k-points): 10 s on 16 vCPUs (AMD EPYC).", "Our DFT code, r²SCAN single point with band energies (8 atoms, 147 k-points, bands at 4 k-points): 12 s on 4 vCPUs (Intel Xeon Platinum 8259CL).", "Our DFT code, r²SCAN DFPT Γ-point phonons, permittivity and Born charges with their ground state (8 atoms, 100 k-points, further k-points of its own for the field's response): 27 s on 16 vCPUs (AMD EPYC).", "pydefect, finite-size charge corrections, 12 runs: 2 to 3 s each on 4 vCPUs, summing to 28 s.", "Its runs, timed or not, include those on the perfect crystal, and the semilocal search for the defect's structures."]}}